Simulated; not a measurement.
{"formula": "RbPdNp2S4", "space_group": "Cmcm", "property": "magnetic ground state among collinear orders", "method": {"name": "r²SCAN", "program": "dft", "known_error": "On compounds of Ce, Yb and the actinides in our tests, it told rightly whether a magnet has a net moment or is an antiferromagnet in 29 of 41, and gave moments to 30 of 43 that have no magnetic order."}, "notes": ["The moments are spins alone, and a site's is that within a sphere whose radius is about 0.4 of its atom's shortest bond.", "A label such as S1 counts that element's sites, in the structure's order.", "The values with spin–orbit coupling rest on a further run, with no atom moved and the spins started along c. All the others leave it out. A small change in an actinide's spin doesn't show that the coupling matters little.", "The polarisation is averaged over about 0.1 eV.", "A partly filled 5f shell has several states in r²SCAN, and a calculation can end in one that is up to 0.1 eV per atom above the lowest, with another gap and another ranking of the magnetic orders. In our tests, r²SCAN's volumes for metals with moments on uranium, plutonium or americium ran from 6% too small to 15% too large.", "The moments on neptunium are the spins alone, without the orbital moment, which opposes the spin and is usually as large or larger. The real moments on neptunium, and their order, may be quite different, and in many such metals they vanish.", "r²SCAN can give a metal moments that are too large, or that the real one lacks, and can choose the wrong order."], "caution": "Some of these results are doubtful; see the notes after them.", "structure": {"cell": {"a": 4.11, "b": 13.84, "c": 13.898}, "sites": [["Rb", "4c", 0, 0.109, 0.25], ["Pd", "4c", 0, 0.8371, 0.25], ["Np", "8f", 0, 0.3657, 0.0653], ["S", "4a", 0, 0, 0], ["S", "4c", 0, 0.4294, 0.25], ["S", "8f", 0, 0.2621, 0.604]], "relaxed_in": "r²SCAN", "starting_structure": "a calculated one from the Alexandria database"}, "values": {"magnetic_order": "ferromagnetic", "kind_of_order_is_decided_in_this_method": false, "net_moment_μB_per_formula_unit": 7.02, "magnetisation_T": 0.41, "site_moments_μB": {"Pd": -0.19, "Np": 3.41, "S1": -0.05, "S2": -0.11, "S3": -0.07}, "spin_polarisation_at_fermi_level_percent": 68, "with_spin_orbit": {"sizes_of_spin_moments_μB": {"Pd": 0.16, "Np": 3.24}, "net_spin_moment_μB_per_formula_unit": 6.77}, "without_it_on_the_same_k_points": {"sizes_of_spin_moments_μB": {"Pd": 0.18, "Np": 3.41}, "net_spin_moment_μB_per_formula_unit": 7.03}, "list_of_orders": [{"order": "spins opposed in none of the Np–Np pairs at 4.11 Å, all at 4.14 Å, none at 5.13 Å and all at 5.83 Å", "energy_meV_per_magnetic_atom": -17.0}, {"order": "spins opposed in all of the Np–Np pairs at 4.11 Å, none at 4.14 Å, none at 5.13 Å and all at 5.83 Å", "energy_meV_per_magnetic_atom": -4.1}, {"order": "spins opposed in all of the Np–Np pairs at 4.11 Å, all at 4.14 Å, none at 5.13 Å and none at 5.83 Å", "energy_meV_per_magnetic_atom": -1.9}, {"order": "parallel spins", "energy_meV_per_magnetic_atom": 0}, {"order": "spins opposed in all of the Np–Np pairs at 4.11 Å, none at 4.14 Å, all at 5.13 Å and all at 5.83 Å", "energy_meV_per_magnetic_atom": 21}]}, "ground_state": {"method": "r²SCAN", "program": "dft", "energy_above_hull_meV_per_atom": 7}, "notes_on_the_results": {"notes": ["By their coarse meshes of k-points, the list's energies can be several meV off.", "The magnetic order is undecided, since the states that were compared may fill their orbitals differently. The values are for the one that ends lowest. The pairs that S bridges at over 140° are Np–S–Np at 5.13 Å (142°) and 5.83 Å (180°), all parallel; and Np–S–Pd at 5.20 Å (177°), all opposed.", "This is the lowest state found from 13 collinear starts. The list's distances and energies, per Np, are from rougher runs with fewer k-points, on the structure relaxed from parallel spins. With the two compared states relaxed and with the full k-points, the best other state lies 6.0 meV per Np higher. The list leaves out further states, from +24 up.", "The list has an opposed order 17.0 meV per Np below parallel spins, and no final run has, so they probably reached different fillings of the orbitals. So the order is in doubt, and the final runs' difference needn't be a coupling of the spins.", "The minority spin has a gap of 0.98 eV, with the Fermi level within 0.05 eV of its lower edge. DFT can miss strong correlation in the 5f bands of neptunium, so the real states at the Fermi level may be quite different."]}}